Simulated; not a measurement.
{"formula": "BeCoI4", "space_group": "I-4", "property": "band gap", "method": {"name": "HSE06, without phonons or spin–orbit coupling, but for the values that name the coupling", "program": "dft", "known_error": "In our tests on 44 magnetic insulators of 3d metals, HSE06 missed the measured gap, mostly an edge of absorption, by 0.7 eV on average, and was usually too wide."}, "notes": ["Whether the gap is direct is judged in the zone of the magnetic cell, which is twice as large as the crystal's primitive cell and folds its bands.", "Excitations within a partly filled d shell can absorb light far below this gap.", "That is with the moments along c, and is only an estimate, since a magnet's band edges may be other states in the two methods.", "The remaining notes are on the crystal's structure and ground state.", "r²SCAN+U+rVV10 can choose the wrong magnetic order, or give one to a crystal that really has none."], "structure": {"cell": {"a": 6.094, "c": 11.046}, "sites": [["Be", "2a", 0, 0, 0], ["Co", "2c", 0, 0.5, 0.25], ["I", "8g", 0.2381, 0.2309, 0.1209]], "relaxed_in": "r²SCAN+U+rVV10 (U = 2.3 eV on Co)", "starting_structure": "a calculated one from the Alexandria database"}, "values": {"band_gap_eV": 3.03, "gap_type": "indirect", "least_direct_gap_eV": 3.12, "band_gap_with_spin_orbit_eV": 2.82, "sizes_of_the_largest_moments_within_atomic_spheres_μB": {"Co": 2.61}}, "ground_state": {"method": "r²SCAN+U+rVV10", "program": "dft", "energy_above_hull_meV_per_atom": 6, "band_gap_eV": 2.24, "band_gap_with_spin_orbit_eV": 2.03, "magnetic_order": "antiferromagnetic"}, "notes_on_the_results": {"notes": ["The gap with spin–orbit coupling is HSE06's, less the 0.21 eV that the coupling takes from the gap in r²SCAN+U+rVV10 on this structure."]}, "run_times": {"this_property": ["HSE06 single point with band energies (12 atoms, 24 k-points, bands at 8 k-points, spin-polarised): 2.3 min on 16 vCPUs (Intel Xeon)."]}}